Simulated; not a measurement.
{"formula": "UO2Br", "space_group": "Cmcm", "property": "altermagnetism and spin splitting", "method": {"name": "r²SCAN+rVV10", "program": "dft", "known_error": "Its classing of a given order agreed with a second analysis for all 137 antiferromagnets in our tests, so it is as sure as the calculated order and structure."}, "notes": ["These values belong to the calculated collinear order, which may well not be the real one, and another order would have others.", "In the calculated order, spins are opposed in half of the U–U pairs at 3.73 Å and in all at 4.00 Å. The real crystal's pattern can be another.", "The values leave out spin–orbit coupling.", "The remaining notes are on the crystal's structure and ground state.", "A partly filled 5f shell has several states in r²SCAN, and a calculation can end in one that is up to 0.1 eV per atom above the lowest, with another gap and another ranking of the magnetic orders.", "The moments on uranium are the spins alone, without the orbital moment, which opposes the spin and is usually as large or larger. The real moments on uranium, and their order, may be quite different, or they may vanish.", "r²SCAN puts the filled 5f levels of uranium too high and the empty ones too low, so the real gap may be much wider than r²SCAN's, as it was by 1.5 to 2 eV in our tests of three dioxides.", "With spin–orbit coupling a gap in r²SCAN+rVV10 is usually too narrow, so it needn't be nearer the real one than the gap without.", "r²SCAN+rVV10 can choose the wrong magnetic order, or give one to a crystal that really has none."], "caution": "The crystal's structure or ground state is in some doubt; see the notes after the results.", "structure": {"cell": {"a": 4.114, "b": 20.158, "c": 4.001}, "sites": [["U", "4c", 0, 0.078, 0.25], ["O", "4c", 0, 0.5778, 0.25], ["O", "4c", 0, 0.9641, 0.25], ["Br", "4c", 0, 0.8143, 0.25]], "relaxed_in": "r²SCAN+rVV10", "starting_structure": "a measured one from the Crystallography Open Database"}, "values": {"is_altermagnet": false, "largest_spin_moment_within_a_sphere_μB": 0.87}, "ground_state": {"method": "r²SCAN+rVV10", "program": "dft", "energy_above_hull_meV_per_atom": 0, "magnetic_order": "antiferromagnetic"}, "notes_on_the_results": {"notes": ["It isn't an altermagnet, since a translation takes one spin's atoms to the other's, which makes the two spins' bands the same at every k-point. None of the orders that were searched is one.", "The remaining notes are on the crystal's structure and ground state.", "In its magnetic order, a distortion shifts atoms by up to 0.06 Å, which is averaged out in the structure that is given."]}}